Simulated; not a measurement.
{"formula": "BiPO4", "space_group": "P2_1/m", "property": "point defect", "of": {"defect": "Sn on Bi's site"}, "method": {"name": "HSE06 supercell at one k-point, with the atoms held where r²SCAN left them after a search in PBEsol, and corrected for its size", "program": "VASP 6.6.1, with our DFT code for the band gap and the permittivities, and pydefect 0.10.1 for the correction"}, "notes": ["Charges from +1 to −1 were calculated, in a supercell of 48 atoms whose images lie 9.5 Å apart. There, at one mean-value k-point, away from Γ, VASP relaxed nine defect structures with PBEsol, and then, with r²SCAN, the best at each charge that the defect held. A relaxation stops, often at its first step in the second functional, once it is predicted to gain under 4 meV more in the first or 8 meV in the second, and that gain is counted. One that runs out of steps may have up to 50 meV left. The size correction (after Kumagai and Oba) uses a static permittivity of 9 to 33 by axis.", "Only the nearest neighbours are listed, so longer bonds may be left out.", "In such a compound of Bi, HSE06's gap may be too wide as well as too narrow, and the levels' depths err with it.", "The remaining notes are on the crystal's structure and ground state.", "With spin–orbit coupling a gap in r²SCAN is usually too narrow, so it needn't be nearer the real one than the gap without."], "caution": "The crystal's structure or ground state is in some doubt; see the notes after the results.", "values": {"host_band_gap_eV": 5.29, "stable_charges": [1, -1], "further_charges_may_be_stable": true, "transition_levels": [{"charges": "+1/-1", "above_valence_band_eV": 2.43, "below_conduction_band_eV": 2.86}]}, "structure": {"cell": {"a": 4.729, "b": 7.105, "c": 4.883, "beta": 96.7}, "sites": [["Bi", "2e", 0.1627, 0.25, 0.1398], ["P", "2e", 0.6933, 0.25, 0.6259], ["O", "2e", 0.3675, 0.25, 0.605], ["O", "2e", 0.7639, 0.25, 0.324], ["O", "4f", 0.1741, 0.5801, 0.2094]], "relaxed_in": "r²SCAN", "starting_structure": "a calculated one from the Materials Project"}, "ground_state": {"method": "r²SCAN", "program": "our DFT code", "energy_above_hull_meV_per_atom": 0, "magnetic_order": "none"}, "notes_on_the_results": {"notes": ["VASP then ran HSE06 on three of the defect's structures and on the perfect cell, with the atoms held. Those are the states that were stable in r²SCAN or might become so, and the hybrid hasn't tested any other charge. The valence-band top is the perfect cell's highest level, moved by r²SCAN's step from its k-point to the true top, and the gap of 5.3 eV is HSE06's by our DFT code. These values leave out spin–orbit coupling, which narrows the ground state's gap by 0.65 eV.", "As the Fermi level rises through the gap, the defect's charge goes from +1 to −1. (+1/−1) lies 2.43 eV above the valence-band top and 2.86 eV below the conduction-band bottom. It takes more than one electron at once, but there the charge 0 lies 0.09 eV higher, so near that a negative U isn't shown.", "Counting from the valence-band top, the study from r²SCAN's energies, in the same gap, has (+1/−1) at 2.37 eV.", "At a charge of −1, it has 6 O at 2.24 to 2.60 Å, where Bi had 6 O at 2.18 to 2.50 Å. At a charge of +1, it has 7 O at 2.05 to 2.28 Å, where Bi had 6 O at 2.18 to 2.50 Å, and one O atom has moved 0.9 Å towards the defect's site.", "The remaining notes are on the crystal's structure and ground state.", "The crystal's relaxation moved far from the starting structure.", "Without spin–orbit coupling, a wide gap in r²SCAN of an oxide of Bi is typically within about 10% of the measured edge of absorption."], "on_the_method": {"known_error": "Twenty donors' levels were 0.13 eV from measured ones on average, but the eight deeper than 0.1 eV were 0.3 off and the worst 1.2."}}, "run_times": {"this_property": ["Our DFT code, r²SCAN single point (12 atoms, 60 k-points): 10 s on 4 vCPUs (Intel Xeon).", "Our DFT code, HSE06 single point with band energies (12 atoms, 45 k-points, bands at 8 k-points): 61 s on 16 vCPUs (AMD EPYC).", "Our DFT code, r²SCAN single point with band energies (12 atoms, 108 k-points, bands at 4 k-points): 9 s on 4 vCPUs (AMD EPYC).", "Our DFT code, r²SCAN DFPT Γ-point phonons, permittivity and Born charges with their ground state (12 atoms, 60 k-points, further k-points of its own for the field's response): 26 s on 16 vCPUs (AMD EPYC).", "pydefect, finite-size charge corrections, 10 runs: 2 to 3 s each on 4 vCPUs (AMD EPYC), summing to 22 s.", "Its runs, timed or not, include those on the perfect crystal, and the semilocal search for the defect's structures."]}}